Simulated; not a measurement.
{"material": "amorphous B₅₅Si₂₄Y₂₁ oxide", "family": "silicate glasses and oxynitrides", "design": {"base": "B", "second": "Y", "second_percent": 21, "third": "Si", "third_percent": 24, "fourth": null, "fourth_percent": 0, "nitrogen": 0}, "nominal_atomic_percent": {"B": 20.99, "O": 61.83, "Si": 9.16, "Y": 8.02}, "method": "One cell of this glass, which learned potentials quenched from the melt and DFT then relaxed. One cell's values scatter about the glass's. Springs kept the hot anions from pairing. So fast a quench leaves more disorder than a real glass has, and the composition may really crystallise or unmix. VASP then calculated the cells in r²SCAN+rVV10 at one k-point, without spin. A cell counts as relaxed if no force is over 0.15 eV/Å. A learned potential proposes how the ions follow a strain or a field, and directions in which it slides are pinned. That can leave one cell's modulus a fifth too high. The moduli are Voigt's averages, an upper bound. Neighbours are counted within 1.32 times the cation's usual distance to its three nearest anions, and their means are over the cations. The mean bond length averages each kind of bond's median. The formation energy is from the elements' crystals and molecules, whose runs had their own cutoff and k-meshes, with no correction. The electrons' responses are plain r²SCAN's. The spectrum is of independent electrons on a finer mesh, with the empty bands raised by HSE06's shift. Tauc's line is fitted where α is 30,000 to 200,000 per cm, and no gap is given where it ends well below the cells' lowest transitions. The index is at 633 nm, from ε∞ in a finite field, with that spectrum's dispersion.", "check_against_measurements": {"summary": "Against measurements on dense films and bulk glasses of oxides and oxynitrides, this method's mean error, and its root-mean-square error in a change, were: density 1% low and 5% (45 cases); Young's modulus 18% low and 21% (29 cases); index 1% high and 3% (34 cases); dielectric constant κ 3% low and 37% (76 cases); Tauc gap 13% low and 23% (31 cases, and 1 with no value). Over amorphous materials of all sorts, they were 1% high and 2% for 50 bond lengths, and 1% high and 13% for 53 coordination numbers. No formation energy or thermal conductivity was compared.", "properties": {"density": {"bar": "met", "least_change_taken_as_resolved": "12%"}, "Young's modulus": {"bar": "missed, with an error in a change of 21% (23% among films), against a bar of 11% and 64% for predicting no change", "least_change_taken_as_resolved": "26%"}, "refractive index": {"bar": "missed, with an error in a change of 4.1% among films, against a bar of 3.5% and 19% for predicting no change", "least_change_taken_as_resolved": "7%"}, "dielectric constant κ": {"bar": "missed, with an error in a change of 37% (45% among films), against a bar of 15% and 90% for predicting no change", "least_change_taken_as_resolved": "57%"}, "Tauc gap": {"bar": "missed, with an error in a change of 23%, against a bar of 9% and 39% for predicting no change", "least_change_taken_as_resolved": "26%"}, "mean bond length": {"bar": "missed, with an error in a change of 2.7% among films, against a bar of 2% and 22% for predicting no change", "least_change_taken_as_resolved": "4%"}, "mean coordination number": {"bar": "missed, with an error in a change of 13% (15% among films), against a bar of 10% and 69% for predicting no change", "least_change_taken_as_resolved": "17%"}}}, "atoms_in_the_cell": {"B": 22, "O": 63, "Si": 9, "Y": 8}, "density_g_per_cm3": 2.733, "youngs_modulus_gpa": 49.261, "mean_coordination": 4.026, "mean_bond_length_angstrom": 1.762, "formation_energy_ev_per_atom": -2.911, "static_dielectric_constant": 5.71, "refractive_index": 1.583, "tauc_gap_ev": 6.646, "bulk_modulus_gpa": 43.293, "shear_modulus_gpa": 18.797, "electronic_dielectric_constant": 2.471, "hse06_gap_between_levels_at_gamma_ev": 5.894, "failures": [], "structure_from_the_learned_potential": {"cubic_cell_side_angstrom": 11.008, "positions_angstrom": {"B": [[3.352, 1.401, 4.3], [10.703, 3.988, 8.112], [10.749, 10.145, 1.832], [1.985, 5.135, 8.46], [9.949, 5.963, 1.773], [5.666, 4.357, 8.007], [9.832, 2.482, 10.04], [1.116, 1.966, 7.587], [5.61, 2.323, 4.307], [2.928, 1.147, 10.949], [4.768, 2.855, 6.419], [10.935, 4.735, 3.606], [1.802, 3.534, 4.279], [2.663, 3.03, 9.378], [0.375, 0.211, 5.933], [0.459, 0.928, 0.169], [10.347, 0.869, 3.798], [3.508, 7.392, 10.301], [8.076, 4.561, 1.423], [4.917, 0.33, 9.904], [3.928, 10.134, 4.923], [1.819, 6.93, 6.711]], "O": [[0.662, 4.968, 8.537], [2.554, 7.846, 6.081], [10.67, 1.081, 5.098], [6.65, 0.228, 7.18], [6.603, 7.791, 5.312], [0.581, 3.541, 3.689], [4.45, 10.908, 8.661], [0.496, 6.699, 6.421], [4.623, 7.615, 9.466], [3.594, 6.507, 0.4], [8.47, 10.197, 8.962], [6.323, 8.829, 8.045], [0.08, 1.966, 10.361], [7.9, 10.719, 3.805], [7.295, 6.99, 9.62], [2.42, 2.353, 4.449], [8.379, 9.38, 6.488], [2.319, 4.735, 4.709], [4.574, 9.995, 6.13], [1.065, 0.739, 7.007], [2.976, 0.124, 4.683], [6.501, 3.696, 8.869], [3.717, 5.058, 2.512], [2.21, 7.054, 3.201], [4.593, 3.676, 7.468], [0.751, 9.115, 1.869], [0.039, 5.393, 2.377], [3.944, 9.2, 3.968], [4.363, 6.366, 4.713], [4.597, 1.566, 3.744], [7.193, 8.559, 2.459], [9.056, 8.358, 4.225], [6.159, 0.77, 10.101], [9.738, 4.752, 7.238], [2.813, 4.394, 9.253], [3.1, 2.441, 10.523], [0.0, 10.861, 3.108], [6.896, 2.08, 4.078], [6.579, 9.02, 10.838], [7.591, 3.476, 1.938], [8.689, 5.606, 2.222], [0.472, 9.91, 5.678], [1.761, 0.719, 0.5], [5.282, 3.294, 5.24], [10.564, 0.023, 0.652], [3.971, 0.282, 10.919], [10.262, 5.296, 4.626], [10.124, 6.842, 0.776], [8.682, 1.958, 10.464], [5.828, 6.431, 1.68], [5.062, 4.197, 0.385], [7.978, 4.916, 0.088], [8.843, 6.793, 6.301], [4.433, 1.524, 6.525], [5.973, 5.627, 7.611], [7.197, 0.951, 1.616], [9.808, 3.623, 9.245], [2.203, 2.217, 8.387], [2.541, 6.129, 7.64], [9.399, 1.633, 3.151], [9.357, 9.546, 1.81], [0.146, 2.879, 7.374], [2.313, 7.943, 10.185]], "Si": [[5.035, 0.189, 7.192], [8.409, 9.363, 3.12], [10.161, 5.864, 6.139], [7.822, 1.215, 3.066], [7.547, 9.982, 7.717], [4.617, 5.443, 1.195], [6.187, 8.169, 9.541], [3.121, 5.839, 3.815], [8.18, 8.08, 5.583]], "Y": [[1.355, 7.269, 1.027], [6.596, 2.752, 0.08], [1.522, 9.126, 4.084], [8.145, 10.84, 10.969], [4.729, 7.263, 6.745], [7.749, 7.209, 0.756], [8.074, 5.137, 8.814], [5.484, 7.762, 3.419]]}}, "structure_relaxed_by_dft": {"cubic_cell_side_angstrom": 11.031, "positions_angstrom": {"B": [[3.356, 1.376, 4.305], [10.725, 4.002, 8.138], [10.773, 10.166, 1.84], [1.994, 5.158, 8.48], [9.977, 5.979, 1.786], [5.665, 4.384, 8.031], [9.847, 2.485, 10.049], [1.132, 1.986, 7.591], [5.619, 2.319, 4.322], [2.936, 1.16, 10.977], [4.775, 2.857, 6.442], [10.952, 4.737, 3.624], [1.798, 3.509, 4.273], [2.692, 3.053, 9.384], [0.384, 0.221, 5.937], [0.457, 0.932, 0.161], [10.372, 0.875, 3.799], [3.52, 7.383, 10.323], [8.081, 4.583, 1.417], [4.928, 0.326, 9.939], [3.943, 10.13, 4.954], [1.812, 6.956, 6.722]], "O": [[0.67, 4.974, 8.573], [2.551, 7.88, 6.099], [10.697, 1.09, 5.1], [6.656, 0.227, 7.2], [6.609, 7.813, 5.319], [0.565, 3.536, 3.704], [4.46, 10.928, 8.694], [0.491, 6.722, 6.418], [4.638, 7.634, 9.497], [3.626, 6.537, 0.428], [8.481, 10.232, 8.987], [6.343, 8.848, 8.068], [0.072, 1.958, 10.359], [7.91, 10.748, 3.811], [7.324, 7.019, 9.644], [2.42, 2.326, 4.422], [8.388, 9.399, 6.504], [2.333, 4.709, 4.693], [4.571, 10.008, 6.174], [1.094, 0.763, 6.995], [2.993, 0.096, 4.692], [6.517, 3.718, 8.883], [3.776, 5.069, 2.527], [2.223, 7.043, 3.209], [4.601, 3.688, 7.485], [0.75, 9.125, 1.874], [0.04, 5.409, 2.397], [3.972, 9.177, 4.015], [4.361, 6.369, 4.745], [4.613, 1.544, 3.769], [7.192, 8.584, 2.461], [9.058, 8.38, 4.23], [6.171, 0.775, 10.133], [9.766, 4.783, 7.267], [2.835, 4.423, 9.273], [3.122, 2.445, 10.524], [0.003, 10.889, 3.11], [6.911, 2.092, 4.086], [6.599, 9.048, 10.859], [7.565, 3.508, 1.931], [8.713, 5.615, 2.224], [0.466, 9.938, 5.686], [1.763, 0.751, 0.512], [5.284, 3.289, 5.256], [10.59, 0.022, 0.652], [3.976, 0.288, 10.953], [10.28, 5.304, 4.643], [10.152, 6.865, 0.79], [8.696, 1.967, 10.489], [5.882, 6.429, 1.667], [5.068, 4.216, 0.349], [8.014, 4.939, 0.077], [8.857, 6.814, 6.311], [4.45, 1.523, 6.554], [5.959, 5.663, 7.647], [7.216, 0.962, 1.618], [9.821, 3.633, 9.263], [2.222, 2.254, 8.386], [2.535, 6.149, 7.647], [9.412, 1.633, 3.157], [9.37, 9.57, 1.823], [0.144, 2.889, 7.399], [2.3, 7.883, 10.176]], "Si": [[5.04, 0.185, 7.221], [8.409, 9.389, 3.125], [10.176, 5.884, 6.15], [7.833, 1.223, 3.074], [7.562, 10.008, 7.736], [4.651, 5.457, 1.19], [6.2, 8.188, 9.564], [3.139, 5.827, 3.826], [8.188, 8.101, 5.595]], "Y": [[1.36, 7.284, 1.03], [6.607, 2.766, 0.058], [1.527, 9.123, 4.111], [8.164, 10.871, 10.998], [4.729, 7.303, 6.754], [7.787, 7.244, 0.757], [8.088, 5.163, 8.831], [5.495, 7.739, 3.42]]}}, "run_times": ["melt and quench on the learned potential PET-MAD-S 1.6 (with VASP's single points, to correct its pressure), 6 runs (97 to 102 atoms): 6,422 to 9,020 s each on 4 vCPUs (AMD EPYC).", "r²SCAN+rVV10 relaxation in VASP, 6 runs (97 to 102 atoms): 378 to 991 s each on 16 vCPUs (AMD EPYC, Intel Xeon).", "r²SCAN response to a field in VASP, 4 runs (97 to 102 atoms): 1,168 to 2,226 s each on 16 vCPUs (AMD EPYC).", "r²SCAN+rVV10 force constants in VASP, 4 runs (97 to 102 atoms): 418 to 578 s each on 16 vCPUs (AMD EPYC, Intel Xeon).", "r²SCAN+rVV10 elastic constants in VASP, 6 runs (97 to 102 atoms): 683 to 1,179 s each on 16 vCPUs (AMD EPYC, Intel Xeon).", "HSE06 levels in VASP, 4 runs (97 to 102 atoms): 110 to 182 s each on 16 vCPUs (AMD EPYC, Intel Xeon).", "r²SCAN optical spectrum in VASP, 4 runs (97 to 102 atoms): 380 to 589 s each on 16 vCPUs (AMD EPYC, Intel Xeon).", "r²SCAN response to a field in VASP (again, by damped steps, as the Born charges had missed their sum rule) (102 atoms): 1,980 s on 16 vCPUs (Intel Xeon)."]}